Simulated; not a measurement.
{"formula": "Sc3Ge2", "space_group": "P4/mbm", "property": "Bader charges", "method": {"name": "r²SCAN, with Bader's analysis of the density", "program": "our DFT code", "known_error": "In our tests on over 100 crystals, our DFT code's and VASP's mean charges of an element differed by 0.01 e in the median, and by about 0.3 e at most, in perchlorates, where our DFT code's match a calculation with all the electrons."}, "notes": ["Sites are numbered by element in the order of the structure's list, and are given only where an element's atoms differ by 0.05 e or more.", "A Bader charge is not an oxidation state: in a salt it's usually smaller, and in an alloy it also counts how the atoms share the space.", "Our own script averages the atoms' charges, and gives any maximum of the density on a bond between two like atoms of a non-metal or metalloid to those atoms.", "Electrons between the atoms, as in an electride, count as an atom's unless the density has a maximum there."], "structure": {"cell": {"a": 7.094, "c": 3.977}, "sites": [["Sc", "2a", 0, 0, 0], ["Sc", "4h", 0.1717, 0.6717, 0.5], ["Ge", "4g", 0.3705, 0.8705, 0]], "relaxed_in": "r²SCAN", "starting_structure": "a calculated one from the Alexandria database"}, "values": {"mean_charges_e": {"Sc": 1.27, "Ge": -1.91}, "charges_of_unlike_sites_e": {"Sc1": 0.98, "Sc2": 1.42}, "mean_basin_volumes_Å3": {"Sc": 14.2, "Ge": 28.8}}, "ground_state": {"method": "r²SCAN", "program": "our DFT code", "energy_above_hull_meV_per_atom": 84, "magnetic_order": "none"}, "run_times": {"this_property": ["Our DFT code, r²SCAN single point with Bader charges (10 atoms, 448 k-points): 29 s on 4 vCPUs (AMD EPYC)."]}}